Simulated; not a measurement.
{"formula": "Sr2IrO3", "space_group": "Immm", "property": "relaxed structure and formation energy", "method": {"name": "r²SCAN", "program": "dft", "known_error": "On oxides and halides in our tests, it missed measured formation enthalpies by 0.07 eV per atom and volumes by 1% on average. Its competing phases and elements may have used any of our builds. Put on one zero, their energies agreed within 0.13 meV per atom in nine of ten, but about one magnetic run in fifty ended in another state."}, "notes": ["A learned potential took the relaxation's first steps, and DFT finished it. No distortion of lower symmetry was looked for, except any that an order of spins or orbitals brings, so the crystal may be unstable against one.", "The values with spin–orbit coupling rest on a further run, with no atom moved. All the others leave it out.", "The hull is built from a list of measured and predicted phases of these elements, in the same method. Most of those were relaxed by a learned potential and then loosely by DFT, which in a few left the potential's cell as it was.", "In our tests the cohesive energies of 22 transition metals missed by 0.4 eV per atom on average, and a compound carries its elements' errors in proportion.", "The states at the Fermi level are averaged over about 0.1 eV.", "A label such as O1 counts that element's sites, in the structure's order.", "The formation energy is relative to fcc Sr (ferromagnetic in r²SCAN, unlike the real metal; the moments lower that metal by about 8 meV per Sr atom), fcc Ir and O₂ molecules.", "Our list of phases has no other structure of this formula, so none was compared."], "structure": {"cell": {"a": 3.667, "b": 3.825, "c": 12.954}, "sites": [["Sr", "4i", 0, 0, 0.3514], ["Ir", "2a", 0, 0, 0], ["O", "2d", 0.5, 0, 0.5], ["O", "4i", 0, 0, 0.1614]], "relaxed_in": "r²SCAN", "before_relaxation": {"source": "a calculated one from the Alexandria database", "space_group": "Immm", "cell": {"a": 3.708, "b": 3.86, "c": 13.074}, "sites": [["Sr", "4i", 0, 0, 0.3511], ["Ir", "2a", 0, 0, 0], ["O", "2d", 0.5, 0, 0.5], ["O", "4i", 0, 0, 0.1616]]}}, "values": {"formation_energy_eV_per_atom": -2.196, "energy_above_hull_meV_per_atom": 97, "cohesive_energy_eV_per_atom": 5.4, "band_gap_eV": 0.0, "states_at_fermi_level_per_eV_per_atom": 0.25, "unenhanced_sommerfeld_coefficient_mJ_per_K2_per_mol_of_atoms": 0.58, "density_g_per_cm3": 7.59, "volume_Å3_per_atom": 15.14, "magnetic_order": "none", "formation_energy_with_spin_orbit_eV_per_atom": -2.196, "band_gap_with_spin_orbit_eV": 0.0, "states_at_fermi_level_with_spin_orbit_per_eV_per_atom": 0.31, "dimensions_of_bonding": 3, "is_polar": false, "nearest_neighbours_Å": {"Ir–O": 1.91, "Sr–O": 2.46}, "neighbours": {"Sr": "7 O (1 at 2.46, 4 at 2.65 and 2 at 2.66 Å)", "Ir": "4 O (2 at 1.91 and 2 at 2.09 Å) [IrO₄ square]", "O1": "2 Ir at 1.91 Å (180° apart) and 4 Sr at 2.66 Å", "O2": "1 Ir at 2.09 Å and 5 Sr (1 at 2.46 and 4 at 2.65 Å)"}, "shortest_distances_of_other_pairs_Å": {"Sr–Ir": 3.27, "Sr–Sr": 3.67, "Ir–Ir": 3.67}, "lowest_mixture_of_other_formulas": [{"formula": "Sr4IrO6", "space_group": "R-3c", "share_of_atoms": 0.917, "formation_energy_eV_per_atom": -2.502, "structure_is_from": "the Materials Project"}, {"formula": "Ir", "share_of_atoms": 0.083}], "energy_above_that_mixture_meV_per_atom": 97}, "notes_on_the_results": {"notes": ["Through its 7 O, Sr shares faces with 2 Sr, edges with 7 Sr and 4 Ir, and corners with 6 Sr and 1 Ir. Through its 4 O, Ir shares edges with 8 Sr, and corners with 2 Sr and 2 Ir (Ir–O–Ir 180°).", "No lower state came from starting with parallel or opposed spins. The first, coarse run had moments, which died in the relaxation."]}, "run_times": {"relaxation_and_ground_state": ["The learned potential PET-MAD, first guess at the structure, which DFT may not use (6 atoms): 14 s on 4 vCPUs (Intel Xeon).", "r²SCAN single point, 10 runs: from 8 s (6 atoms, 100 k-points, spin-polarised) to 20 s (12 atoms, 168 k-points, spin-polarised, light settings) on 4 vCPUs, summing to 1.8 min.", "r²SCAN single point, 3 runs (12 atoms, spin-polarised, light settings): from 9 s (200 k-points) to 12 s (240 k-points) on 16 vCPUs (AMD EPYC), summing to 30 s.", "r²SCAN relaxation, 3 runs (6 atoms): from 14 s (1,125 k-points, 4 steps) to 56 s (392 k-points, spin-polarised, 5 steps) on 4 vCPUs, summing to 98 s.", "r²SCAN single point with band energies (6 atoms, 480 k-points, bands at 391 k-points): 13 s on 4 vCPUs (Intel Xeon 6975P-C).", "r²SCAN single point with density of states (6 atoms, 243 k-points, 1,944-point k-mesh for the density of states): 23 s on 4 vCPUs (AMD EPYC 7R43).", "r²SCAN+SOC single point with density of states (6 atoms, 243 k-points, 1,944-point k-mesh for the density of states): 3 s on one H100 GPU.", "Together these used 25 vCPU-minutes and 3 s of an H100."]}}